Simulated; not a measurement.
{"formula": "BaFeSi4O10", "space_group": "P4/ncc", "property": "relaxed structure and ground state", "method": {"name": "r²SCAN+D3", "program": "dft", "in_general": "The crystal is relaxed with density functional theory in a plane-wave PAW code, using r²SCAN+D3, with spin. That is r²SCAN, a meta-GGA functional, with the D3(BJ) correction for dispersion forces. DFT starts from a learned potential's guess (PET-MAD or PET-OMat) where that lies near the starting structure, and from the starting structure too where the guess goes far. A few collinear magnetic orders are tried wherever a moment survives, and the relaxation keeps the starting symmetry unless such an order lowers it. All this is at 0 K, for perfectly ordered crystals, without zero-point energy, spin–orbit coupling or a Hubbard U. D3 adds an attraction between pairs of atoms, whose strength goes by their elements and their numbers of neighbours. It is used with Becke–Johnson damping and without its three-body term. D4 has one, but its pair terms differ too, since they depend on charges and have other fitted numbers. In the binding between layers, chains or molecules, that difference outweighed the triples in about half of 38 crystals that we compared. For some elements the pairs' strength can change abruptly with the number of neighbours, which put steps of up to 75 meV per atom in the energies of their measured crystals as we scaled the cells. Such steps turned up with Cr, Mn, Fe, Co, Ni, Ge, Mo, Tc, Ru, Pd, In, Sn, W, Re, Tl and Pb, though seldom with some of them."}, "notes": ["The dispersion term of r²SCAN+D3 can change abruptly with an atom's number of neighbours. As we scaled measured crystals' cells, this put steps of up to 43 meV per atom in the energies of some with Fe. We didn't check this crystal or its elements' references for such a step. One could make its cell and energy wrong."], "caution": "Some of these results are doubtful; see the notes after them.", "values": {"volume_Å3_per_atom": 14.22, "density_g_per_cm3": 3.4, "formation_energy_eV_per_atom": -2.91, "band_gap_eV": 2.1, "least_direct_gap_eV": 2.1, "magnetic_order": "antiferromagnetic", "net_spin_moment_μB_per_formula_unit": 0.0, "largest_atomic_spin_moment_μB": 3.41}, "structure": {"origin_choice": 2, "cell": {"a": 7.519, "c": 16.1}, "sites": [["Ba", "4b", 0.75, 0.25, 0], ["Fe", "4c", 0.25, 0.25, 0.0908], ["Si", "16g", 0.0174, 0.0655, 0.346], ["O", "8f", 0.5286, 0.4714, 0.25], ["O", "16g", 0.0023, 0.2211, 0.8636], ["O", "16g", 0.0257, 0.1136, 0.0895]], "relaxed_in": "r²SCAN+D3", "starting_structure": "a measured one from the Crystallography Open Database", "before_relaxation": {"space_group": "P4/ncc", "origin_choice": 2, "cell": {"a": 7.516, "c": 16.077}, "sites": [["Ba", "4b", 0.75, 0.25, 0], ["Fe", "4c", 0.25, 0.25, 0.092], ["Si", "16g", 0.0191, 0.0646, 0.3452], ["O", "8f", 0.5258, 0.4742, 0.25], ["O", "16g", 0.0025, 0.2223, 0.8623], ["O", "16g", 0.0254, 0.1085, 0.09]]}}, "measured": ["Measured at an unlisted temperature: a = 7.516 Å and c = 16.077 Å (Hazen and Burnham, American Mineralogist 59, 1166, 1974; COD 9000418). The relaxed volume is 0.2% larger. In the measured cell, the relaxed fractional coordinates put every atom within 0.04 Å of its measured place."], "notes_on_the_results": {"notes": ["Relaxed BaFeSi₄O₁₀: space group P4/ncc, 64 atoms in the primitive cell, 14.22 Å³ per atom, 3.40 g/cm³", "Neighbours: Ba has 8 O (4 at 2.72 and 4 at 2.91 Å) [4 more O at 3.52 Å]. Fe has 4 O at 1.97 Å [FeO₄ square]. Si has 4 O (1 at 1.59, 1 at 1.61 and 2 at 1.63 Å) [SiO₄ tetrahedron, angles 105 to 115°]. O1 has 2 Si at 1.61 Å (177° apart). O2 has 2 Si at 1.63 Å (151° apart) and 1 Ba at 2.91 Å. O3 has 1 Si at 1.59 Å, 1 Fe at 1.97 Å (Si–O–Fe 133°) and 1 Ba at 2.72 Å. The shortest Si–Si distance is 3.16 Å, Fe–Si 3.27 Å and Ba–Si 3.48 Å.", "Formation energy: −2.910 eV per atom, from bcc Ba (space group Im-3m), ferromagnetic bcc Fe (space group Im-3m), Si (space group Fd-3m) and O₂ molecules.", "Magnetism: undecided, since the lowest states are too close to rank with confidence. One has a net moment of 4.0 μB per formula unit, and the results here are for another, which is antiferromagnetic, with no net moment. Spins are parallel out to 6.07 Å, and opposed in all of the Fe–Fe pairs at 7.39 Å and in none at 7.52 Å. The spins form (001) layers 2.9 to 5.1 Å apart, two up and two down. The moments within atomic spheres, whose radii are about 0.4 of each atom's shortest bond and so grow with it, are Fe ±3.41, O3 ±0.05 μB. With these spins parallel, the net moment is 4.00 μB per formula unit, which counts the spin outside the spheres too.", "This is the lowest state found from seven collinear starts. On the structure relaxed from parallel spins, rougher runs with fewer k-points give the states these energies in meV per Fe, by the share of Fe–Fe pairs that are opposed: this order (none at 6.07 Å and all at 7.39 Å), −0.2; half at 6.07 Å and half at 7.39 Å, −0.1; parallel, 0; all at 6.07 Å and all at 7.39 Å, +0.1. With the full k-points, and relaxed only where that promised a gain, this state lies 0.2 meV per Fe below parallel spins. Relaxing this order promised next to no gain, so its structure is the one to which the parallel start relaxed. The list leaves out further states, from +0.2 up.", "Band gap (r²SCAN+D3): 2.10 eV, direct, at a point near k = (0.38, 0.21, 0.25). The valence bands are as high at A, to within 0.01 eV. The conduction bands are as low at R, to within 0.01 eV. Here k is in the reciprocal axes of the conventional cell."], "on_the_method": {"caveats": ["D3's coefficients change steeply with this crystal's size, which may have given it a false cell, energy, modulus or magnetic order."]}}, "run_times": {"this_calculation": ["The learned potential PET-OMat, first guess at the structure, which DFT may not use (64 atoms): 10 s on 4 vCPUs (AMD EPYC).", "r²SCAN+D3 single point, 9 runs (spin-polarised): from 11 s (64 atoms, 8 k-points, light settings) to 45 s (64 atoms, 75 k-points) on 16 vCPUs (AMD EPYC), summing to 3.4 min.", "r²SCAN+D3 single point (64 atoms, 8 k-points, light settings): 15 s on 4 vCPUs (AMD EPYC).", "r²SCAN+D3 relaxation (64 atoms, 18 k-points, spin-polarised, 6 steps): 38 s on 16 vCPUs (AMD EPYC).", "r²SCAN+D3 single point with band energies, 2 runs (64 atoms, 75 k-points, spin-polarised): 53 s (bands at 19 k-points) and 53 s (bands at 20 k-points) on 16 vCPUs (AMD EPYC).", "s-dftd3, D3 dispersion energies at several volumes (64 atoms): 2 s on 4 vCPUs (AMD EPYC).", "Together these used 95 vCPU-minutes."]}}